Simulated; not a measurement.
{"formula": "La4Ti5Te3O24", "space_group": "P1", "property": "band gap", "method": {"name": "HSE06, without phonons or spin–orbit coupling, but for the values that name the coupling", "program": "dft", "known_error": "In our tests on 25 oxides of early transition metals to which it gave 2 to 4 eV, HSE06 missed the measured gap, mostly an edge of absorption, by 0.4 eV on average, and was usually too wide."}, "notes": ["The change that spin–orbit coupling makes to the gap is from HSE06 made self-consistent with it.", "Coordinates of k are in the reciprocal axes of the conventional cell."], "caution": "The crystal's structure or ground state is in some doubt; see the notes after the results.", "structure": {"cell": {"a": 7.175, "b": 7.343, "c": 10.601, "alpha": 112.32, "beta": 109.23, "gamma": 91.22}, "sites": [["La", "1a", 0, 0, 0], ["La", "1a", 0.0374, 0.407, 0.4521], ["La", "1a", 0.51, 0.9926, 0.5022], ["La", "1a", 0.5639, 0.408, -0.0386], ["Ti", "1a", 0.1071, 0.5837, 0.1425], ["Ti", "1a", 0.1108, 0.0046, 0.6493], ["Ti", "1a", 0.6049, 0.5199, 0.6227], ["Ti", "1a", 0.6226, 0.0162, 0.167], ["Ti", "1a", 0.9437, 0.8636, 0.3349], ["Te", "1a", 0.442, 0.8446, 0.8251], ["Te", "1a", 0.4239, 0.3779, 0.2903], ["Te", "1a", 0.9618, 0.3713, 0.8039], ["O", "1a", 0.1002, 0.1117, 0.513], ["O", "1a", 0.0748, 0.6809, 1.0062], ["O", "1a", 0.1821, 0.9026, 0.8198], ["O", "1a", 0.1432, 0.3864, 0.249], ["O", "1a", 0.1986, 0.8205, 0.3091], ["O", "1a", 0.2228, 0.2815, 0.8207], ["O", "1a", 0.3528, 0.0995, 0.1526], ["O", "1a", 0.3341, 0.5889, 0.6706], ["O", "1a", 0.3988, -0.0229, 0.6925], ["O", "1a", 0.3797, 0.491, 0.1491], ["O", "1a", 0.4248, 0.2873, 0.4424], ["O", "1a", 0.5052, 0.7616, -0.0136], ["O", "1a", 0.515, 0.629, 0.4567], ["O", "1a", 0.6034, 0.0896, -0.0147], ["O", "1a", 0.6682, 0.9267, 0.3142], ["O", "1a", 0.6289, 0.3608, 0.7312], ["O", "1a", 0.6817, 0.3155, 0.2858], ["O", "1a", 0.6895, 0.7814, 0.7922], ["O", "1a", 0.8679, 0.0792, 0.6767], ["O", "1a", 0.8557, 0.615, 0.1734], ["O", "1a", 0.8987, 0.0298, 0.2109], ["O", "1a", 0.8325, 0.4828, 0.5964], ["O", "1a", 0.9382, 0.3178, 0.9635], ["O", "1a", 0.9902, 0.7647, 0.4844]], "relaxed_in": "r²SCAN", "starting_structure": "a calculated one from the Materials Project"}, "values": {"band_gap_eV": 3.26, "gap_type": "indirect", "valence_top_at": "zone-boundary point k = (0, 0.5, −0.5)", "conduction_bottom_at": "Γ", "least_direct_gap_eV": 3.32, "least_direct_gap_at": "zone-boundary point k = (0, 0.5, 0)", "band_gap_with_spin_orbit_eV": 3.26, "least_direct_gap_with_spin_orbit_eV": 3.32}, "ground_state": {"method": "r²SCAN", "program": "dft", "energy_above_hull_meV_per_atom": 7, "band_gap_eV": 2.33, "band_gap_with_spin_orbit_eV": 2.33, "magnetic_order": "none"}, "notes_on_the_results": {"notes": ["The remaining notes are on the crystal's structure and ground state.", "The crystal's relaxation moved far from the starting structure."]}, "run_times": {"this_property": ["HSE06 single point with band energies (36 atoms, 30 k-points, bands at 6 k-points): 77 s on 32 vCPUs (AMD EPYC).", "HSE06 single point with band energies (36 atoms, 12 k-points, bands at 2 k-points): 73 s on 16 vCPUs (AMD EPYC).", "HSE06+SOC single point with band energies (36 atoms, 12 k-points, bands at 2 k-points): 4.4 min on 32 vCPUs (AMD EPYC).", "Together these used 3.4 vCPU-hours."]}}